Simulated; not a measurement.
{"formula": "InSbSe3", "space_group": "Pnma", "property": "surface energy and band edges", "of": {"face": "(0 0 1)", "termination": "Se, with Sb at 0.89 Å beneath it as cut"}, "method": {"name": "r²SCAN+rVV10 on a slab, with HSE06 for the band edges that are marked so", "program": "dft", "known_error": "In our tests on ten faces, ionisation energies were on average 0.4 eV off in HSE06 and 0.8 in r²SCAN, and up to 1.1 and 1.7 too low (MgO), and seven faces' affinities 0.3 and 0.4 eV off on average, and up to 0.9 and 1.2; the surface energy is untested."}, "notes": ["Layers, chains or molecules can stay where the learned potential left them, with forces under the limit, so the outer atoms' moves are unsure.", "The cut breaks only long contacts, 5.1 Sb–Se (3.32 Å) per nm², for the two new faces together.", "The slab is bare and stoichiometric. A learned potential (PET-OMat) chose its cut and starting positions, from which r²SCAN+rVV10 relaxed it, with its middle held. A reconstruction may have been missed.", "The values leave out spin–orbit coupling.", "The remaining notes are on the crystal's structure and ground state.", "The gap in r²SCAN+rVV10 is typically 20 to 30% too narrow, by our tests."], "values": {"surface_energy_J_per_m2": 0.19, "ionisation_energy_eV": 5.81, "electron_affinity_eV": 4.55, "ionisation_energy_hse06_eV": 6.0, "electron_affinity_hse06_eV": 4.37, "gap_at_face_eV": 1.27, "tensile_surface_stress_averaged_over_directions_N_per_m": 0.3, "outer_atoms_move_out_from_slab_middle_A": {"Se": 0.01}}, "structure": {"cell": {"a": 9.744, "b": 4, "c": 13.904}, "sites": [["In", "4c", 0.1481, 0.25, 0.0454], ["Sb", "4c", 0.0288, 0.25, 0.6429], ["Se", "4c", 0.0048, 0.25, 0.8811], ["Se", "4c", 0.161, 0.25, 0.4771], ["Se", "4c", 0.3065, 0.25, 0.2069]], "relaxed_in": "r²SCAN+rVV10", "starting_structure": "a calculated one from the Materials Project", "slab": {"atoms": 40, "thickness_A": 27.8, "surface_cell": {"a": 4.0, "b": 9.74, "gamma": 90.0}}}, "ground_state": {"method": "r²SCAN+rVV10", "program": "dft", "energy_above_hull_meV_per_atom": 0, "magnetic_order": "none"}, "run_times": {"this_property": ["The learned potential PET-OMat, first guess at the structure, which DFT may not use (20 atoms): 14 s on 4 vCPUs (AMD EPYC).", "The learned potential PET-OMat, screening and relaxations of candidate slabs, 3 runs (at most 128 atoms): from 1.8 min (1 face) to 5.9 min (13 faces) on 16 vCPUs (AMD EPYC), summing to 9.9 min.", "r²SCAN+rVV10 relaxation in a fixed cell (20 atoms, 8 k-points, cell with vacuum, 9 steps): 2.3 min on 4 vCPUs (Intel Xeon Platinum 8124M).", "r²SCAN+rVV10 relaxation in a fixed cell, 7 runs (cell with vacuum): from 46 s (40 atoms, 8 k-points, 6 steps) to 4.1 min (100 atoms, 6 k-points, 8 steps) on 16 vCPUs, summing to 13 min.", "r²SCAN+rVV10 single point, 4 runs (20 atoms): from 13 s (6 k-points, cell with vacuum) to 19 s (30 k-points) on 4 vCPUs, summing to 62 s.", "r²SCAN+rVV10 single point, 12 runs: from 16 s (20 atoms, 63 k-points) to 2.8 min (100 atoms, 7 k-points, cell with vacuum) on 16 vCPUs (Intel Xeon), summing to 11 min.", "r²SCAN+rVV10 single point with band energies, 4 runs (cell with vacuum): from 75 s (60 atoms, 14 k-points, bands at 15 k-points) to 5.3 min (100 atoms, 7 k-points, bands at 15 k-points) on 16 vCPUs, summing to 11 min.", "r²SCAN+rVV10 single point with band energies, 2 runs (20 atoms, bands at 1 k-point): 23 s (20 k-points) and 33 s (32 k-points) on 4 vCPUs (Intel Xeon).", "HSE06 single point with band energies (20 atoms, 32 k-points, bands at 6 k-points): 43 s on 32 vCPUs (AMD EPYC).", "HSE06 single point, 4 runs (cell with vacuum): from 34 s (20 atoms, 6 k-points) to 11 min (60 atoms, 4 k-points) on 16 vCPUs, summing to 22 min.", "Together these used 19 vCPU-hours.", "These runs were for 4 cuts of its faces together."]}}